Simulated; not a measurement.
{"material": "amorphous SiO₂/largely crystalline HfO₂ with an oxide layer of 50% V and 50% Zr", "family": "dipole layers between amorphous silica and largely crystalline hafnia", "design": {"dopant": "V", "codopant": "Zr", "share": 50}, "added_cations_1e14_per_cm2": {"V": 3.63, "Zr": 3.63}, "method": "Learned potentials made this structure. NEP89 quenched the two films, and PET-MAD relaxed them, and then, with every mass set to 25 u, melted the middle of the stack at 5000 K, held it at 3200 K for 4.5 ps, cooled it to 1400 K in 9 ps and then to 100 K, and relaxed it. r²SCAN at 500 eV (PAW, Γ point, dipole correction) then relaxed it for up to 12 steps, towards 0.12 eV/Å. Atoms tagged 0 stayed where the potentials put them, and those tagged 2 moved as one body. The undoped stacks' and crystalline oxides' values were calculated beforehand in the DFT code, with the same PAW files. A threshold shift is the vacuum step of a blank, which is the same stack with a layer of HfO₂, less this stack's.", "check_against_measurements": "This method missed its check: for six elements, differences between mean shifts were 0.32 V off, where 0.25 was allowed and predicting no change gives 0.44. That supports a large change's direction, and not its size. The other quantities are unchecked. No measured shift was compared for V. No measured shift was compared for Zr.", "limits": "There is no silicon channel, gate metal or fixed charge, and the layer was put at the interface by hand. The potentials have no explicit long-range electrostatics. PET-MAD's energies favour large dipoles more than r²SCAN's do, so it probably exaggerates differences between layers. The slab's free faces can set its gap. The melt's height is fixed by an assumed volume for each oxide, which the added thickness mostly repeats.", "note": "This is one small glass. Its step scatters from glass to glass by 0.6 to 1.2 V, depending on the layer, so only the mean of many is a prediction. A state's shares are as the DFT code divides it among the atoms, and another division would give other shares.", "zero_of_the_shifts": "The blank only adds HfO₂ to HfO₂, which should shift nothing, yet its vacuum step lies 0.26 ± 0.05 V from that of the stack with no layer, for an unknown cause. So the zero of these shifts is unsure by about that much, and those from the blank were mostly more negative than the measured ones. This layer's mean shift is negative from the blank and positive from the stack with no layer, so the calculation doesn't show which way it moves a threshold.", "threshold_shift_of_all_cells_V": {"mean": -0.211, "standard_error": 0.069, "cells": 127, "mean_from_the_stack_with_no_layer": 0.052}, "r2SCAN": {"vacuum_step_hafnia_less_silica_eV": -1.125, "slab_gap_eV": 2.307, "highest_filled_state_shares": {"O": 0.95, "Si": 0.0, "Hf": 0.05, "Zr": 0.0, "V": 0.0}, "lowest_empty_state_shares": {"O": 0.26, "Si": 0.01, "Hf": 0.01, "Zr": 0.03, "V": 0.7}, "threshold_shift_V": -0.502, "largest_force_left_eV_per_angstrom": 0.084, "dopants": {"V": {"effective_coordination_number": 3.8, "oxygen_bond_angstrom": 1.7, "share_of_its_oxygens_on_Si": 0.27, "share_of_its_oxygens_on_Hf": 0.27}, "Zr": {"effective_coordination_number": 4.74, "oxygen_bond_angstrom": 2.048, "share_of_its_oxygens_on_Si": 0.21, "share_of_its_oxygens_on_Hf": 0.53}}, "Si_O_Si_bridges": 44, "oxygens_on_one_Si": 8, "O_O_bonds": 0}, "structure_from_the_learned_potentials": {"cell_angstrom": [10.5, 10.5, 30.0], "elements": "O O O Si O Si Si Si O O O O O O Si O Si Si O O O O O O Si O Si O O Si Si Si O Si O O O Si Si O O O O O O O O Si O O O Si O Si O O O O O O Si O Si O Si O Si O Si O Si O O O O O O O Hf O O O O O O Hf Hf Hf O Hf O Hf O O Hf O O O O O O O O O O Hf O O Hf O O O O Hf O Hf Hf O O O O Hf O Hf O O Hf O O O Hf Hf O O Hf Hf Hf Hf O Hf Hf O O Hf O O O O O Zr O Zr O O O V O Zr O O V O O O V O O O V Zr", "tags": "10100011111111100111100011000101010111110011101110101110000000100111000011211211212212221111122212121121122211221111222221211221111121222221222111111111111111111111111111", "positions_angstrom": [[5.564, 7.857, 11.788], [4.009, 0.845, 5.966], [1.658, 3.325, 12.151], [4.506, 9.771, 6.081], [3.148, 3.468, 6.434], [2.521, 4.906, 7.03], [3.221, 5.077, 9.956], [9.168, 2.945, 9.537], [4.658, 10.313, 12.416], [9.669, 6.087, 10.882], [0.956, 4.216, 14.469], [9.507, 9.943, 12.806], [1.64, 5.335, 10.153], [8.176, 7.784, 12.352], [5.037, 4.211, 13.867], [4.399, 2.02, 8.326], [7.486, 9.611, 6.273], [4.041, 2.177, 9.932], [2.445, 9.024, 16.658], [2.602, 1.537, 10.381], [7.254, 10.368, 11.806], [7.993, 0.663, 6.131], [10.472, 0.589, 6.516], [8.596, 8.468, 5.858], [5.762, 0.196, 11.27], [6.987, 6.044, 10.691], [9.773, 7.464, 6.414], [3.448, 8.718, 5.37], [9.188, 4.302, 8.544], [1.31, 2.0, 11.281], [3.411, 1.947, 7.029], [8.27, 6.321, 11.664], [0.634, 7.739, 5.525], [1.874, 4.568, 13.167], [2.069, 1.305, 7.687], [1.095, 0.761, 12.321], [3.269, 8.097, 13.313], [8.482, 9.288, 11.788], [0.759, 6.364, 11.035], [8.031, 3.245, 10.708], [2.666, 6.396, 6.322], [0.243, 10.16, 8.911], [8.979, 8.98, 10.26], [3.878, 3.7, 10.409], [1.305, 5.989, 12.532], [9.349, 5.873, 6.341], [5.622, 9.811, 9.955], [0.316, 0.005, 13.558], [0.872, 7.872, 10.376], [8.902, 1.745, 8.41], [5.332, 1.665, 10.779], [9.834, 4.478, 7.055], [4.149, 6.148, 10.702], [7.646, 3.647, 12.277], [0.033, 2.454, 10.33], [1.863, 9.152, 7.21], [10.144, 7.732, 7.991], [6.03, 9.548, 5.5], [9.42, 3.087, 6.25], [0.948, 4.583, 7.204], [9.185, 1.55, 6.809], [3.348, 5.159, 8.387], [5.586, 6.832, 10.523], [7.209, 9.273, 7.835], [2.166, 7.961, 6.096], [8.499, 2.699, 13.249], [10.312, 8.65, 9.369], [8.196, 5.128, 12.736], [1.078, 0.036, 7.572], [4.611, 9.432, 7.679], [5.838, 8.989, 8.633], [5.655, 7.423, 9.022], [0.462, 2.547, 19.027], [5.88, 4.308, 20.982], [1.685, 4.34, 24.578], [6.054, 5.974, 18.949], [8.976, 6.211, 18.997], [4.124, 0.831, 24.628], [9.931, 0.823, 19.473], [0.924, 5.322, 18.49], [1.72, 2.594, 22.621], [8.41, 0.844, 20.891], [1.684, 0.84, 24.574], [6.937, 7.835, 24.578], [0.601, 0.914, 21.066], [5.562, 4.334, 23.104], [0.314, 4.337, 23.102], [8.23, 6.083, 24.202], [0.6, 4.361, 20.973], [7.268, 2.555, 20.562], [6.228, 10.274, 18.833], [1.867, 5.937, 20.389], [5.4, 7.817, 17.234], [4.127, 4.333, 24.628], [5.562, 0.832, 23.105], [9.375, 0.836, 24.63], [3.13, 4.346, 20.807], [1.722, 9.585, 22.62], [4.879, 1.327, 17.08], [9.378, 4.335, 24.628], [8.471, 2.134, 18.691], [8.711, 9.737, 18.886], [9.693, 2.588, 22.812], [4.747, 2.848, 14.81], [8.374, 4.226, 20.396], [8.228, 9.583, 24.204], [9.698, 9.588, 22.814], [4.445, 2.583, 22.815], [7.252, 9.671, 20.48], [5.969, 2.542, 19.024], [6.972, 6.086, 22.619], [9.696, 6.086, 22.809], [3.069, 7.691, 20.682], [4.599, 4.292, 19.398], [5.83, 7.916, 20.786], [9.552, 4.231, 18.622], [8.227, 2.585, 24.205], [4.447, 9.582, 22.812], [6.973, 9.58, 22.621], [6.937, 4.337, 24.575], [1.686, 7.834, 24.572], [4.533, 0.896, 19.357], [1.723, 6.082, 22.616], [9.863, 8.07, 19.058], [0.566, 7.672, 20.709], [4.447, 6.083, 22.812], [0.311, 0.839, 23.105], [5.783, 0.858, 21.023], [3.044, 0.857, 20.75], [3.404, 2.639, 18.996], [2.124, 9.525, 20.53], [1.885, 2.66, 20.506], [9.378, 7.833, 24.624], [2.548, 3.108, 16.42], [0.314, 7.834, 23.1], [5.565, 7.832, 23.105], [2.978, 6.082, 24.2], [2.977, 2.584, 24.203], [4.127, 7.832, 24.628], [7.445, 6.105, 20.458], [2.978, 9.582, 24.202], [6.97, 2.583, 22.622], [6.934, 0.834, 24.575], [4.544, 7.691, 19.234], [8.344, 7.941, 20.626], [3.51, 4.679, 13.452], [5.778, 5.221, 14.885], [3.47, 5.984, 18.893], [7.24, 9.971, 16.394], [9.54, 2.787, 14.925], [1.801, 6.592, 15.708], [6.481, 5.634, 16.786], [7.589, 7.247, 15.997], [10.149, 3.936, 16.624], [5.663, 8.659, 14.552], [4.195, 2.792, 16.436], [4.869, 4.19, 17.201], [7.058, 1.264, 17.42], [3.69, 9.54, 19.105], [7.985, 2.088, 15.94], [1.256, 8.285, 15.917], [6.032, 3.726, 12.655], [0.747, 9.75, 19.11], [0.908, 9.246, 14.398], [6.484, 8.512, 16.07], [7.822, 4.495, 17.412], [10.474, 8.061, 17.086], [0.016, 1.153, 14.671], [4.708, 8.672, 13.07], [1.416, 4.846, 16.511]]}, "structure_after_r2SCAN": {"cell_angstrom": [10.5, 10.5, 30.0], "elements": "O O O Si O Si Si Si O O O O O O Si O Si Si O O O O O O Si O Si O O Si Si Si O Si O O O Si Si O O O O O O O O Si O O O Si O Si O O O O O O Si O Si O Si O Si O Si O Si O O O O O O O Hf O O O O O O Hf Hf Hf O Hf O Hf O O Hf O O O O O O O O O O Hf O O Hf O O O O Hf O Hf Hf O O O O Hf O Hf O O Hf O O O Hf Hf O O Hf Hf Hf Hf O Hf Hf O O Hf O O O O O Zr O Zr O O O V O Zr O O V O O O V O O O V Zr", "tags": "10100011111111100111100011000101010111110011101110101110000000100111000011211211212212221111122212121121122211221111222221211221111121222221222111111111111111111111111111", "positions_angstrom": [[5.557, 7.87, 11.757], [4.009, 0.845, 5.966], [1.662, 3.302, 12.104], [4.506, 9.771, 6.081], [3.148, 3.468, 6.434], [2.521, 4.906, 7.03], [3.213, 5.07, 9.95], [9.182, 2.944, 9.516], [4.615, 10.31, 12.371], [9.66, 6.1, 10.858], [0.987, 4.204, 14.402], [9.504, 9.937, 12.788], [1.63, 5.33, 10.126], [8.169, 7.774, 12.347], [5.053, 4.207, 13.778], [4.399, 2.02, 8.326], [7.486, 9.611, 6.273], [4.056, 2.177, 9.926], [2.512, 9.0, 16.522], [2.625, 1.52, 10.352], [7.234, 10.348, 11.814], [7.993, 0.663, 6.131], [10.472, 0.589, 6.516], [8.596, 8.468, 5.858], [5.755, 0.196, 11.262], [6.974, 6.029, 10.696], [9.773, 7.464, 6.414], [3.448, 8.718, 5.37], [9.188, 4.302, 8.544], [1.322, 1.982, 11.229], [3.411, 1.947, 7.029], [8.267, 6.314, 11.655], [0.634, 7.739, 5.525], [1.894, 4.555, 13.099], [2.069, 1.305, 7.687], [1.093, 0.726, 12.234], [3.218, 8.072, 13.207], [8.47, 9.279, 11.783], [0.752, 6.365, 11.005], [8.046, 3.238, 10.672], [2.666, 6.396, 6.322], [0.243, 10.16, 8.911], [8.97, 8.973, 10.254], [3.874, 3.696, 10.403], [1.306, 5.976, 12.493], [9.349, 5.873, 6.341], [5.62, 9.827, 9.941], [0.344, -0.013, 13.491], [0.876, 7.877, 10.363], [8.902, 1.745, 8.41], [5.35, 1.673, 10.773], [9.834, 4.478, 7.055], [4.14, 6.142, 10.695], [7.673, 3.632, 12.236], [0.058, 2.454, 10.281], [1.863, 9.152, 7.21], [10.144, 7.732, 7.991], [6.03, 9.548, 5.5], [9.42, 3.087, 6.25], [0.948, 4.583, 7.204], [9.185, 1.55, 6.809], [3.348, 5.159, 8.387], [5.578, 6.82, 10.515], [7.209, 9.273, 7.835], [2.166, 7.961, 6.096], [8.542, 2.671, 13.178], [10.306, 8.652, 9.365], [8.224, 5.107, 12.713], [1.078, 0.036, 7.572], [4.611, 9.432, 7.679], [5.838, 8.989, 8.633], [5.655, 7.423, 9.022], [0.518, 2.552, 18.902], [5.953, 4.295, 20.837], [1.769, 4.335, 24.427], [6.103, 5.952, 18.819], [9.008, 6.218, 18.839], [4.208, 0.826, 24.477], [10.005, 0.815, 19.317], [0.965, 5.334, 18.363], [1.804, 2.588, 22.471], [8.494, 0.835, 20.743], [1.768, 0.835, 24.424], [7.021, 7.83, 24.428], [0.683, 0.884, 20.904], [5.646, 4.329, 22.954], [0.397, 4.332, 22.952], [8.314, 6.078, 24.052], [0.675, 4.359, 20.829], [7.339, 2.544, 20.417], [6.303, 10.269, 18.694], [1.937, 5.93, 20.247], [5.487, 7.799, 17.126], [4.211, 4.328, 24.478], [5.645, 0.827, 22.955], [9.458, 0.831, 24.48], [3.201, 4.34, 20.662], [1.806, 9.58, 22.47], [4.921, 1.299, 16.95], [9.461, 4.33, 24.477], [8.526, 2.13, 18.558], [8.782, 9.722, 18.738], [9.777, 2.583, 22.662], [4.786, 2.851, 14.727], [8.433, 4.228, 20.256], [8.312, 9.578, 24.053], [9.782, 9.583, 22.664], [4.529, 2.578, 22.664], [7.334, 9.666, 20.336], [6.03, 2.538, 18.877], [7.056, 6.081, 22.468], [9.78, 6.08, 22.658], [3.142, 7.683, 20.549], [4.665, 4.284, 19.266], [5.91, 7.904, 20.639], [9.594, 4.237, 18.491], [8.311, 2.58, 24.055], [4.53, 9.577, 22.662], [7.057, 9.574, 22.471], [7.02, 4.332, 24.424], [1.77, 7.829, 24.421], [4.592, 0.883, 19.222], [1.806, 6.077, 22.465], [9.928, 8.063, 18.914], [0.642, 7.674, 20.555], [4.531, 6.078, 22.662], [0.394, 0.834, 22.954], [5.861, 0.858, 20.871], [3.121, 0.849, 20.611], [3.464, 2.628, 18.851], [2.187, 9.522, 20.376], [1.956, 2.65, 20.359], [9.462, 7.828, 24.474], [2.562, 3.053, 16.308], [0.397, 7.829, 22.949], [5.649, 7.827, 22.955], [3.061, 6.077, 24.05], [3.06, 2.58, 24.053], [4.21, 7.827, 24.478], [7.508, 6.108, 20.318], [3.062, 9.576, 24.052], [7.054, 2.578, 22.472], [7.017, 0.829, 24.424], [4.601, 7.678, 19.109], [8.425, 7.938, 20.49], [3.526, 4.661, 13.359], [5.78, 5.25, 14.762], [3.524, 5.974, 18.745], [7.31, 9.957, 16.264], [9.607, 2.772, 14.841], [1.905, 6.564, 15.593], [6.519, 5.641, 16.654], [7.626, 7.234, 15.81], [10.209, 3.91, 16.529], [5.601, 8.671, 14.497], [4.214, 2.768, 16.344], [4.902, 4.181, 17.062], [7.108, 1.262, 17.298], [3.757, 9.527, 18.966], [8.057, 2.055, 15.824], [1.332, 8.245, 15.784], [6.058, 3.711, 12.584], [0.82, 9.74, 18.943], [0.964, 9.216, 14.285], [6.538, 8.511, 15.944], [7.859, 4.491, 17.256], [10.545, 8.027, 16.935], [0.104, 1.135, 14.614], [4.657, 8.67, 13.016], [1.479, 4.829, 16.409]]}, "run_times": ["melt and quench of 2 cells with the learned potential PET-MAD, 64 runs (170 atoms): 2,926 to 6,431 s each on 4 vCPUs (AMD EPYC, Intel Xeon).", "r²SCAN relaxation, 128 runs (170 atoms): 110 to 1,240 s each on 16 vCPUs (AMD EPYC, Intel Xeon).", "HSE06 single point, 3 runs (170 atoms): 637 to 2,384 s each on 16 vCPUs (AMD EPYC, Intel Xeon)."]}